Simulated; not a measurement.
{"formula": "Hf3V8In", "space_group": "R3m", "property": "magnetic moments under pressure", "method": {"name": "r²SCAN, from cells of slightly less and more volume with the shape and atoms relaxed, at 0 K", "program": "dft", "known_error": "In our tests of r²SCAN on three strongly magnetic metals, the net moment's fall with pressure was within 12% of the measured one in two of them, but three times too small in YFe₂, and in 29 crystals whose d ln m/d ln V was 1 or more, another meta-GGA found no magnetic order in half, and typically differed by a factor of two in the rest."}, "notes": ["r²SCAN can give V, Cr or Mn moments that are too large, or that the real metal lacks, and may then make it far too soft. In one test, on ten metals in which a third or more of the atoms were of those elements and had at least 1 μB, three bulk moduli were 24 to 43% below the measured ones, and the rest within 18%.", "The values leave out spin–orbit coupling.", "The remaining notes are on the crystal's structure and ground state.", "r²SCAN can give a metal moments that are too large, or that the real one lacks, and can choose the wrong order."], "caution": "The crystal's structure or ground state is in some doubt; see the notes after the results.", "values": {"log_moment_slope_with_log_volume": 4.11, "hydrostatic_bulk_modulus_GPa": 112}, "structure": {"cell": {"a": 5.213, "c": 25.399}, "sites": [["Hf", "3a", 0, 0, 0], ["Hf", "3a", 0, 0, 0.1231], ["Hf", "3a", 0, 0, 0.4978], ["V", "3a", 0, 0, 0.3127], ["V", "3a", 0, 0, 0.8091], ["V", "9b", 0.1619, 0.8381, 0.3954], ["V", "9b", 0.1654, 0.8346, 0.8926], ["In", "3a", 0, 0, 0.6238]], "relaxed_in": "r²SCAN", "starting_structure": "a calculated one from the Alexandria database"}, "ground_state": {"method": "r²SCAN", "program": "dft", "energy_above_hull_meV_per_atom": 52, "magnetic_order": "ferrimagnetic"}, "notes_on_the_results": {"notes": ["With 2% less and more volume (steps of 0.02 in ln V), and the shape and atoms relaxed, in the same magnetic order, the pressure changes by +2.32 and −2.15 GPa, which is a bulk modulus of 112 GPa. Each 1% of volume changes a by 0.32% and c by 0.35%.", "The integral of the spin density's size, which is 0.91 μB per atom, changes by −8.50% when squeezed and by +7.95% when stretched, so d ln m/d ln V is 4.11. The net moment changes by −0.191 and +0.207 μB per formula unit.", "The remaining notes are on the crystal's structure and ground state.", "In its magnetic order, a distortion shifts atoms by up to 0.04 Å, which is averaged out in the structure that is given."]}, "run_times": {"this_property": ["r²SCAN relaxation in a fixed cell, 7 runs (12 atoms, 500 k-points, spin-polarised): from 3.6 min to 17 min (both of those: 4 steps) on 16 vCPUs (Intel Xeon), summing to 49 min."]}}